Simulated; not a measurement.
{"formula": "C11H11N3", "space_group": "C2", "property": "band gap", "method": {"name": "HSE06, without phonons or spin–orbit coupling, but for the values that name the coupling", "program": "dft", "known_error": ""}, "notes": ["Coordinates of k are in the reciprocal axes of the conventional cell."], "values": {"band_gap_eV": 2.82, "gap_type": "indirect", "valence_top_at": "Γ", "conduction_bottom_at": "zone-boundary point k = (1, 0, 0)", "least_direct_gap_eV": 2.85, "least_direct_gap_at": "zone-boundary point k = (1, 0, 0)", "band_gap_with_spin_orbit_eV": 2.82}, "structure": {"cell": {"a": 17.85, "b": 5.444, "c": 11.28, "beta": 124.52}, "sites": [["C", "4c", 0.0813, 0, 0.4228], ["C", "4c", 0.0841, 0.0491, 0.3035], ["C", "4c", 0.0892, 0.4671, 0.7887], ["C", "4c", 0.1202, 0.1626, 0.5376], ["C", "4c", 0.1283, 0.2648, 0.3019], ["C", "4c", 0.1423, 0.6776, 0.831], ["C", "4c", 0.1478, 0.5253, 0.0217], ["C", "4c", 0.1612, 0.484, 0.1572], ["C", "4c", 0.1628, 0.3764, 0.5363], ["C", "4c", 0.167, 0.4255, 0.4193], ["C", "4c", 0.1792, 0.7152, 0.9777], ["H", "4c", 0.0241, 0.7307, 0.1939], ["H", "4c", 0.0479, 0.8341, 0.4235], ["H", "4c", 0.0617, 0.9238, 0.1179], ["H", "4c", 0.0477, 0.3787, 0.6851], ["H", "4c", 0.0626, 0.222, 0.9071], ["H", "4c", 0.1172, 0.1224, 0.6289], ["H", "4c", 0.1527, 0.7902, 0.7628], ["H", "4c", 0.1932, 0.5036, 0.6261], ["H", "4c", 0.2029, 0.6205, 0.2405], ["H", "4c", 0.2004, 0.592, 0.4196], ["H", "4c", 0.2228, 0.8637, 0.045], ["N", "4c", 0.0396, 0.9034, 0.1824], ["N", "4c", 0.0932, 0.3772, 0.9045], ["N", "4c", 0.1238, 0.2989, 0.1758]], "relaxed_in": "r²SCAN+rVV10", "starting_structure": "a measured one from the Crystallography Open Database"}, "ground_state": {"method": "r²SCAN+rVV10", "program": "dft", "energy_above_hull_meV_per_atom": 181, "band_gap_eV": 2.17, "magnetic_order": "none"}, "notes_on_the_results": {"notes": ["Spin–orbit coupling doesn't change the gap in r²SCAN on this structure, and so is taken not to change HSE06's."]}, "run_times": {"this_property": ["HSE06 single point with band energies (50 atoms, 24 k-points, bands at 5 k-points): 50 s on 16 vCPUs (AMD EPYC).", "r²SCAN single point, 2 runs (50 atoms): 14 s (24 k-points) and 21 s (108 k-points) on 16 vCPUs.", "r²SCAN single point with band energies, 3 runs (50 atoms, 24 k-points): from 10 s (bands at 11 k-points) to 45 s (bands at 75 k-points) on 16 vCPUs, summing to 71 s.", "r²SCAN+SOC single point with band energies (50 atoms, 24 k-points, with a search for the band edges over many further k-points): 70 s on 16 vCPUs (AMD EPYC).", "Together these used 60 vCPU-minutes.", "Of these, the runs added for a study of the band edges with spin–orbit coupling (methods run: r²SCAN, r²SCAN+SOC) used 47 vCPU-minutes.", "A calculation may also rest on runs that weren't added for it."]}}